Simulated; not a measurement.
{"film": "amorphous In–Ga–Zn oxide (In:Ga:Zn = 4:2:3)", "defect": "one added H", "method": "Plane-wave PAW DFT in VASP 6.6.1, with the potentials In_d, Ga_d_GW, Zn, O and H, at 450 eV, in a periodic amorphous cell of about 72 metal atoms, made self-consistent at the one k-point (¼, ¼, ¼). Each run begins with a rough one in PBEsol, which in a charged cell gives a BRMIX warning, as it starts from neutral atoms. Every run is a single point at a structure that r²SCAN relaxed in our DFT code, in a cell that a learned potential had quenched. A defect's structure is a minimum from a search about one site. It needn't be the lowest there, nor its charge the stable one. The cell has one defect for about 100 O, and a uniform background cancels any charge. Its O are matched to the perfect film's by the least movement, which also names any vacant site, and a distance from the defect is from the nearest of that site and its H. The O K edge is the absorption of X-rays by one O's 1s electron, in the dipole approximation, as the mean of three polarisations. The cell is made self-consistent, without spin, with a whole 1s electron or half of one taken from that O and from the cell, in the meta-GGA r²SCAN or LAK. With that density held, the empty levels are found at four special k-points. A line's energy is its level, plus the cost in total energy of the whole hole in the same functional, plus one constant for each method, which puts crystalline ZnO's highest peak at 537.6 eV, the median of seven published spectra, which span 1.1 eV. Lines are Gaussians, 1 eV wide at half height, and there are no vibrations or excitations of a second electron. Everything is for 528 to 548 eV. The edge is where the cross-section first reaches 0.25 Mb, the mean energy is weighted by it, and a peak is a maximum that stands out by 3% of the highest. An initial-state shift is the depth of r²SCAN's 1s level with no hole, less the mean in the perfect cell. For that, the levels of the half of the atoms that lie furthest from the defect are aligned with the perfect cell's. The O is the hydroxyl's, or at a vacancy the one within 4 Å whose level the vacancy changes most, up or down. It's compared with the O at the same site of the perfect film. A film's spectrum would be the mean over all its O. The initial-state shifts aren't corrected for the charged defect's periodic images or background. In, Ga and Zn count as bonded to O within 2.65, 2.35 and 2.5 Å, and to H within 2.45, 2.2 and 2.25, and H to O within 1.3.", "film's_making": "The film is modelled by 6 cubic, periodic and stoichiometric cells of 168 atoms, with no surface and no hydrogen of their own. A learned potential cooled each from a melt, at 10 K/ps from 1,900 to 700 K, at no pressure. 2 more of this film's cells were dropped for beginning to crystallise. r²SCAN relaxed the cells to zero pressure, though a cube keeps a shear stress of about 1 GPa, and aged them: it put a vacancy (neutral, and +2) or a proton at each O, or a hydride beside each metal atom, relaxed, undid that and relaxed again, and kept any form that was over 0.04 eV lower with no O–O or metal–metal bond. A wider search can still find lower ones. A sputtered or ALD film isn't made so, and its structure may differ.", "known_errors": "At three sites in r²SCAN with a whole hole, a 3×3×3 mesh in place of the four k-points changed the cross-section by 1% on average, and moved the edge and peaks by at most 0.1 eV, though a faint peak can come or go. No larger cell was tried, and no second code has repeated a spectrum.", "lab_check": "Six measured peaks of crystalline β-Ga₂O₃, In₂O₃ and Mg(OH)₂ were compared with our nearest ones. On the scale that we had fixed beforehand, from the highest peaks of ZnO and MgO, r²SCAN's with a whole hole were 1.0 eV off on average, or 30% of the peaks' spacing, which misses our bar of 15%. That matched different peaks of MgO, so after seeing the spectra we set the scale here on ZnO alone. On it the miss is 0.5 eV (15%) with a whole hole in either functional, which is no fresh test. Half a hole does as well on the oxides, but gives no separate first peak in the hydroxide. The heights weren't checked, and we found no measured spectrum of a film like these or of a defect.", "series": "O K edges: added H atoms in amorphous In–Ga–Zn oxide (In:Ga:Zn = 4:2:3)", "cell": {"name": "cell 3, site 147", "atoms_with_no_defect": "In32 Ga16 Zn24 O96", "side_Å": 13.0, "film's_density_g/cm³": 6.04}, "charge": "+1", "hydrogen_is": "a hydroxyl", "atoms_within_4_Å_of_the_defect_or_described_below,_by_their_numbers_in_this_cell,_xyz_in_Å": "H 168: 0.00 0.00 0.00; O 132: -0.77 -0.20 -0.57; O 130: 0.87 0.37 1.61; Zn 64: -0.62 -1.98 -1.19; Zn 53: -2.42 0.57 0.07; Zn 68: -0.09 -1.05 2.42; In 11: 0.40 2.35 1.38; O 95: 1.00 2.53 -0.67; O 83: 1.37 -2.23 -1.41; O 114: -1.77 2.00 1.39; O 147: 0.51 -2.74 1.58; O 99: 3.31 0.32 0.12; In 20: 2.81 1.72 -1.41; In 9: 2.88 0.46 2.10; In 23: 2.35 -2.74 0.40; O 133: -1.80 -0.41 3.21; Zn 60: 2.40 -1.10 -2.72; O 117: -3.63 -0.84 0.73; O 122: -1.65 -3.43 -0.37; O 73: -3.35 0.87 -1.72", "about_this_form": ["The film doesn't go back once this defect is undone, so its changes include a lasting rearrangement."], "O": "atom 132", "is": "a hydroxyl's O", "neighbours_(and_how_many_O_each_metal_has)": "Zn at 1.89 Å (4 O), Zn at 1.93 Å (4 O); H at 0.977 Å", "from_the_defect_Å": 0.98, "in_the_perfect_film": "Zn at 1.86 Å (4 O), Zn at 1.94 Å (4 O), In at 2.06 Å (4 O)", "moved_from_there_Å": 0.26, "initial-state_shift_in_r²SCAN_eV": 0.21, "of_which_the_change_from_the_perfect_film_eV": 0.53, "absorption_in_the_perfect_film": {"cross-section_in_Mb_at_every_0.5_eV_from_528_eV": {"r²SCAN, whole hole": "0.00 0.00 0.00 0.00 0.01 0.05 0.13 0.24 0.36 0.52 0.66 0.71 0.77 0.81 0.77 0.82 1.03 1.17 1.09 0.90 0.58 0.41 0.36 0.35 0.33 0.32 0.30 0.30 0.34 0.38 0.42 0.43 0.44 0.44 0.44 0.42 0.38 0.35 0.35 0.38 0.43", "r²SCAN, half a hole": "0.00 0.00 0.00 0.01 0.03 0.09 0.18 0.26 0.37 0.49 0.58 0.68 0.76 0.73 0.69 0.82 1.15 1.38 1.44 1.19 0.82 0.63 0.55 0.49 0.44 0.39 0.37 0.40 0.43 0.45 0.48 0.50 0.51 0.53 0.52 0.47 0.40 0.39 0.40 0.42 0.46", "LAK, whole hole": "0.00 0.00 0.00 0.00 0.02 0.06 0.14 0.25 0.38 0.57 0.68 0.72 0.79 0.83 0.80 0.85 1.02 1.08 0.99 0.83 0.55 0.39 0.34 0.33 0.32 0.30 0.29 0.30 0.34 0.38 0.41 0.42 0.42 0.42 0.44 0.42 0.38 0.35 0.35 0.38 0.44"}, "peaks_in_eV_(and_Mb)": {"r²SCAN, whole hole": "534.4 (0.81), 536.5 (1.17), 545.0 (0.44)", "r²SCAN, half a hole": "534.1 (0.76), 536.9 (1.45), 544.6 (0.54)", "LAK, whole hole": "534.4 (0.83), 536.4 (1.09), 545.0 (0.44)"}, "edge_eV": {"r²SCAN, whole hole": 531.52, "r²SCAN, half a hole": 531.42, "LAK, whole hole": 531.5}, "mean_energy_eV": {"r²SCAN, whole hole": 538.49, "r²SCAN, half a hole": 538.68, "LAK, whole hole": 538.42}}, "absorption_with_the_defect": {"cross-section_in_Mb_at_every_0.5_eV_from_528_eV": {"r²SCAN, whole hole": "0.00 0.00 0.00 0.00 0.00 0.00 0.00 0.01 0.02 0.06 0.14 0.23 0.34 0.49 0.63 0.76 0.93 1.07 1.21 1.37 1.41 1.31 1.05 0.79 0.66 0.60 0.54 0.46 0.39 0.38 0.39 0.43 0.47 0.48 0.44 0.39 0.37 0.37 0.36 0.35 0.37", "r²SCAN, half a hole": "0.00 0.00 0.00 0.00 0.00 0.00 0.01 0.02 0.04 0.09 0.14 0.20 0.29 0.39 0.48 0.57 0.61 0.62 0.74 0.93 1.19 1.40 1.37 1.22 1.11 1.01 0.85 0.69 0.59 0.56 0.56 0.60 0.66 0.64 0.56 0.50 0.47 0.45 0.41 0.41 0.43", "LAK, whole hole": "0.00 0.00 0.00 0.00 0.00 0.00 0.00 0.01 0.02 0.06 0.14 0.23 0.35 0.50 0.65 0.78 0.98 1.14 1.25 1.31 1.30 1.23 1.01 0.77 0.64 0.59 0.55 0.48 0.40 0.37 0.38 0.41 0.45 0.46 0.43 0.38 0.37 0.36 0.36 0.35 0.37"}, "peaks_in_eV_(and_Mb)": {"r²SCAN, whole hole": "537.9 (1.41), 544.3 (0.48)", "r²SCAN, half a hole": "538.7 (1.42), 544.1 (0.66)", "LAK, whole hole": "537.5 (1.31), 544.4 (0.46)"}, "edge_eV": {"r²SCAN, whole hole": 533.61, "r²SCAN, half a hole": 533.79, "LAK, whole hole": 533.58}, "mean_energy_eV": {"r²SCAN, whole hole": 539.5, "r²SCAN, half a hole": 540.26, "LAK, whole hole": 539.45}}, "change_from_the_perfect_film_eV": {"edge": {"r²SCAN, whole hole": 2.08, "r²SCAN, half a hole": 2.36, "LAK, whole hole": 2.09}, "mean energy": {"r²SCAN, whole hole": 1.01, "r²SCAN, half a hole": 1.58, "LAK, whole hole": 1.03}}, "run_times": ["r²SCAN ground state, with core levels and field gradients, in VASP, 2 runs (168 to 169 atoms): 492 to 706 s each on 16 vCPUs (AMD EPYC, Intel Xeon).", "r²SCAN single point with a core hole, and its absorption at that density, in VASP, 2 runs (168 to 169 atoms): 2,021 to 2,392 s each on 16 vCPUs (AMD EPYC).", "r²SCAN single point with half a core hole, and its absorption at that density, in VASP, 2 runs (168 to 169 atoms): 1,784 to 1,865 s each on 16 vCPUs (AMD EPYC, Intel Xeon).", "LAK single point with a core hole, and its absorption at that density, in VASP, 2 runs (168 to 169 atoms): 1,702 to 1,766 s each on 16 vCPUs (AMD EPYC, Intel Xeon).", "LAK ground state, with core levels and field gradients, in VASP, 2 runs (168 to 169 atoms): 502 to 919 s each on 16 vCPUs (Intel Xeon)."]}